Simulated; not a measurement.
{"formula": "Co4Ni2Pd3", "space_group": "C2/m", "property": "magnetic ground state among collinear orders", "method": {"name": "r²SCAN", "program": "dft", "known_error": "On metals of V to Ni other than oxides and halides in our tests, it told rightly whether a magnet has a net moment or is an antiferromagnet in 82 of 96, made strong magnets' net moments 14% too large on average, and gave moments to 13 of 22 that have no magnetic order. Its competing phases and elements may have used any of our builds. Put on one zero, their energies agreed within 0.13 meV per atom in nine of ten, but about one magnetic run in fifty ended in another state."}, "notes": ["The moments are spins alone, and a site's is that within a sphere whose radius is about 0.4 of its atom's shortest bond.", "A label such as Co1 counts that element's sites, in the structure's order.", "Moments that are too large can reverse the polarisation's sign, as they do in iron.", "r²SCAN puts the magnetic metals Cr, Fe and Co too low in energy beside many of their compounds, so one that has been made can seem unstable, most of all where that element is among its competing phases.", "In our tests r²SCAN made most magnetic metals' net moments too large, a few by over half. A weak moment can be several times too large, and even a large one may not be real."], "caution": "Some of these results are doubtful; see the notes after them.", "structure": {"cell": {"a": 10.929, "b": 3.663, "c": 5.811, "beta": 108.39}, "sites": [["Co", "4i", 0.1229, 0, 0.6812], ["Co", "4i", 0.3225, 0, 0.0013], ["Ni", "4i", 0.2257, 0, 0.3311], ["Pd", "2a", 0, 0, 0], ["Pd", "4i", 0.4387, 0, 0.6591]], "relaxed_in": "r²SCAN", "starting_structure": "a calculated one from the Alexandria database"}, "values": {"magnetic_order": "ferromagnetic", "kind_of_order_is_decided_in_this_method": true, "net_moment_μB_per_formula_unit": 10.12, "magnetisation_T": 1.07, "site_moments_μB": {"Co1": 2.1, "Co2": 2.09, "Ni": 0.82, "Pd1": 0.29, "Pd2": 0.26}, "spin_polarisation_at_fermi_level_percent": -68, "list_of_orders": [{"order": "parallel spins", "energy_meV_per_magnetic_atom": 0}, {"order": "spins opposed in none of the Co1–Co2 pairs at 2.38 Å, none of the Co2–Co2 pairs at 2.42 Å, none of the Ni–Ni pairs at 2.61 Å, none of the Co1–Ni pairs at 2.62 Å and all of the Co1–Co1 pairs at 2.84 Å", "energy_meV_per_magnetic_atom": 49}, {"order": "spins opposed in none of the Co1–Co2 pairs at 2.38 Å, none of the Co2–Co2 pairs at 2.42 Å, all of the Ni–Ni pairs at 2.61 Å, all of the Co1–Ni pairs at 2.62 Å and all of the Co1–Co1 pairs at 2.84 Å (0.6 μB on Ni)", "energy_meV_per_magnetic_atom": 67}, {"order": "spins opposed in all of the Co1–Co2 pairs at 2.38 Å, all of the Co2–Co2 pairs at 2.42 Å, none of the Ni–Ni pairs at 2.61 Å, none of the Co1–Ni pairs at 2.62 Å and none of the Co1–Co1 pairs at 2.84 Å", "energy_meV_per_magnetic_atom": 195}]}, "ground_state": {"method": "r²SCAN", "program": "dft", "energy_above_hull_meV_per_atom": 70}, "notes_on_the_results": {"notes": ["By their coarse meshes of k-points, the list's energies can be several meV off.", "The polarisation is averaged over about 0.1 eV, and is negative since it favours the minority spin.", "This is the lowest state found from 36 collinear starts. The list's distances and energies, per Co or Ni atom, are from rougher runs with fewer k-points, on the structure relaxed from parallel spins. With the two compared states relaxed and with the full k-points, the best other state lies 46 meV per Co or Ni atom higher. The list leaves out further states, from +68 up."]}}